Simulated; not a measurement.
{"formula": "Hf3Mo3As2P", "space_group": "P-62m", "property": "relaxed structure and formation energy", "method": {"name": "r²SCAN", "program": "dft", "known_error": "On compounds other than oxides and halides in our tests, it missed measured formation enthalpies by 0.06 eV per atom and volumes by 1.6% on average. Its competing phases and elements may have used any of our builds. Put on one zero, their energies agreed within 0.13 meV per atom in nine of ten, but about one magnetic run in fifty ended in another state."}, "notes": ["A learned potential took the relaxation's first steps, and DFT finished it. No distortion of lower symmetry was looked for, except any that an order of spins or orbitals brings, so the crystal may be unstable against one.", "The values with spin–orbit coupling rest on a further run, with no atom moved. All the others leave it out.", "The hull is built from a list of measured and predicted phases of these elements, in the same method. Most of those were relaxed by a learned potential and then loosely by DFT, which in a few left the potential's cell as it was.", "In our tests the cohesive energies of 22 transition metals missed by 0.4 eV per atom on average, and a compound carries its elements' errors in proportion.", "The states at the Fermi level are averaged over about 0.1 eV.", "Our list of phases has no other structure of this formula, so none was compared."], "structure": {"cell": {"a": 7.037, "c": 3.427}, "sites": [["Hf", "3f", 0.3952, 0, 0], ["Mo", "3g", 0.7513, 0, 0.5], ["As", "2d", "1/3", "2/3", 0.5], ["P", "1a", 0, 0, 0]], "relaxed_in": "r²SCAN", "before_relaxation": {"source": "a calculated one from the Open Quantum Materials Database", "space_group": "P-62m", "cell": {"a": 7.065, "c": 3.435}, "sites": [["Hf", "3f", 0.3955, 0, 0], ["Mo", "3g", 0.7514, 0, 0.5], ["As", "2d", "1/3", "2/3", 0.5], ["P", "1a", 0, 0, 0]]}}, "values": {"formation_energy_eV_per_atom": -0.884, "energy_above_hull_meV_per_atom": 0, "cohesive_energy_eV_per_atom": 5.9, "band_gap_eV": 0.0, "states_at_fermi_level_per_eV_per_atom": 0.34, "unenhanced_sommerfeld_coefficient_mJ_per_K2_per_mol_of_atoms": 0.81, "density_g_per_cm3": 11.35, "volume_Å3_per_atom": 16.33, "magnetic_order": "none", "formation_energy_with_spin_orbit_eV_per_atom": -0.884, "band_gap_with_spin_orbit_eV": 0.0, "states_at_fermi_level_with_spin_orbit_per_eV_per_atom": 0.34, "dimensions_of_bonding": 3, "is_polar": false, "nearest_neighbours_Å": {"Mo–P": 2.45, "Mo–As": 2.69, "Hf–As": 2.76}, "neighbours": {"Hf": "4 As at 2.76 Å, 1 P at 2.78 Å, 6 Mo (4 at 2.98 and 2 at 3.04 Å) and 6 Hf (2 at 3.43 and 4 at 3.74 Å)", "Mo": "2 P at 2.45 Å, 2 As at 2.69 Å, 6 Hf (4 at 2.98 and 2 at 3.04 Å) and 2 Mo at 3.03 Å", "As": "3 Mo at 2.69 Å and 6 Hf at 2.76 Å", "P": "6 Mo at 2.45 Å and 3 Hf at 2.78 Å [PMo₆Hf₃ tricapped trigonal prism]"}, "lowest_mixture_of_other_formulas": [{"formula": "Hf2AsP", "space_group": "P6_3/mmc", "share_of_atoms": 0.444, "formation_energy_eV_per_atom": -1.352, "structure_is_by_analogy": true}, {"formula": "Mo", "share_of_atoms": 0.333}, {"formula": "HfAs", "space_group": "P6_3/mmc", "share_of_atoms": 0.222, "formation_energy_eV_per_atom": -1.151, "structure_is_from": "the Materials Project"}], "energy_above_that_mixture_meV_per_atom": -27}, "notes_on_the_results": {"notes": ["Through its 4 As and 1 P, Hf shares edges with 6 Hf and 6 Mo, and corners with 10 Hf (Hf–P/As–Hf 120 to 134°) and 6 Mo. Through its 2 As and 2 P, Mo shares edges with 6 Hf and 2 Mo, and corners with 6 Hf and 10 Mo (Mo–P/As–Mo 89 to 138°).", "The formation energy is relative to hcp Hf, bcc Mo, black As (not its usual form) and black P (measured enthalpies usually start from red P or else from white P, which lies higher).", "The relaxed crystal is itself among the listed phases, one from OQMD.", "No lower state came from starting with parallel spins."]}, "run_times": {"relaxation_and_ground_state": ["The learned potential PET-MAD, first guess at the structure, which DFT may not use (9 atoms): 16 s on 4 vCPUs (AMD EPYC).", "r²SCAN single point, 5 runs (9 atoms): from 9 s (250 k-points, light settings) to 23 s (735 k-points) on 4 vCPUs (AMD EPYC), summing to 82 s.", "r²SCAN relaxation (9 atoms, 297 k-points, 6 steps): 27 s on 4 vCPUs (AMD EPYC).", "r²SCAN single point with band energies (9 atoms, 432 k-points, bands at 158 k-points): 12 s on 16 vCPUs (AMD EPYC).", "r²SCAN single point with density of states (9 atoms, 144 k-points, 1,152-point k-mesh for the density of states): 19 s on 4 vCPUs (AMD EPYC).", "r²SCAN+SOC single point with density of states (9 atoms, 144 k-points, 1,152-point k-mesh for the density of states): 25 s on 16 vCPUs (AMD EPYC).", "Together these used 19 vCPU-minutes."]}}